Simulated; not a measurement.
{"property": "capture of carriers at a defect's level", "host": "α-quartz SiO₂", "formula": "SiO2", "space_group": "P3_221", "defect": "Ge on a site of Si next to N on a site of O", "symbol": "Ge_Si–N_O", "level": "(+1/0)", "series": ["Capture at the levels of Ge_Si–N_O in α-quartz SiO₂", "Capture at the (+1/0) level of Ge_Si in α-quartz SiO₂, alone and with a neighbouring defect", "Capture at the (+1/0) level of N_O in α-quartz SiO₂, alone and with a neighbouring defect"], "method": "Every value is calculated by DFT, and not measured, in our plane-wave PAW DFT code. Each is under its method's name: the screened hybrid HSE06; DD-r²SCAN, which is r²SCAN with a share of 1/ε∞ = 0.417 of unscreened exact exchange; the middle-range hybrid HISS; or plain r²SCAN, whose gap is too narrow. The cell has 144 sites, on r²SCAN's lattice, with one mean-value k-point and smooth cutoffs centred on 510 eV (HSE06 and HISS) and 540 eV (DD-r²SCAN and r²SCAN). Each charge's start came from a search of many sites, shapes and spins in r²SCAN and HSE06, on an earlier build. HSE06 relaxed those starts. To find two states that a downhill path joins, one charge's structure is then given the other charge and relaxed. Each method relaxed both states at those spins, and followed each along the line through the minima, with closed shells kept unpolarised. Lower electronic states were searched for at both minima's structures, and not at the other points. The points take a looser SCF tolerance than the default, which moved a test's energy by under 0.2 meV. Where the carrier leaves its orbital on the defect, the difference of the two curves is extended as a straight line. Levels have Kumagai and Oba's correction (Phys. Rev. B 89, 195205), and count from that method's own band edges. The ions beyond the cell are added, as a second vibration that a point charge displaces, to the relaxation energies, Huang–Rhys factors, light, barriers and cross-sections. Cross-sections follow Alkauskas, Yan and Van de Walle (Phys. Rev. B 90, 075202), on each method's anharmonic curves. All take HSE06's electron–phonon coupling with the bands within 26 meV of the edge, uncorrected for the cell's charge, and a point charge's Sommerfeld factor at HSE06's harmonic mean mass. That analysis is by our own code. There is no spin–orbit coupling, dispersion term, vibrational entropy or narrowing of the gap by vibrations.", "lab_check": {"result": "This kind missed most of the marks that were set before it was compared with measurements. Only its levels passed. The figures are HSE06's, mostly for Si, Ge and GaN, and no gate oxide or silicon nitride was checked.", "levels": "Passed in HSE06 and DD-r²SCAN, and missed in the other two. 55 of 57 were found, and missed by 0.13 eV on average (10% of the gap), and by up to 0.67. DD-r²SCAN's missed by 0.13, HISS's by 0.18 and r²SCAN's by 0.28. Differences within a host missed by 0.14 eV, which is 90% of their mean size, though those over 0.2 eV had the right sign in 93% of pairs. The only three in oxides (Ga₂O₃ and ZnO) were all about 0.4 eV too shallow (34 to 71% of their depth). HSE06's gaps of GaN and AlN are 8% too narrow, and the other hybrids' 5 to 16% too wide. Oxides' gaps may be further off.", "relaxation_energies": "Missed. 20 were too large by 0.17 eV on average (53% of the measured mean), as an offset and not a factor, and the other hybrids' were larger still. In GaN about 0.07 eV of that comes from how the measured ones are defined. Changes within a host were good to 28%, and those over 0.1 eV had the right sign in 96% of pairs. Ten phonon energies were 37% too low, largely as they leave out the ions beyond the cell.", "light": "Missed. All 16 energies were too low, by 0.45 eV on average (17%; DD-r²SCAN's missed by 12% and HISS's by 11%) and by up to 1.3 in ZnO, though changes over 0.2 eV within a host all had the right sign. Ten widths in GaN were within 11% on average, but their order was unreliable.", "cross_sections": "Missed badly. 30 of 44 got a value. The 16 that release under three times their relaxation energy were off by a median factor of 10, and by up to 10⁵. The other 14 were off by a median factor of about 6,000, and by up to 10¹⁰ or more, nearly all too low, as were all 7 at attractive centres.", "barriers": "Missed. The cross-sections' own had a value for only 11, which missed by 0.02 eV on average, or as much as their size. Of the 16 classical barriers on the curves, 8 were under 0.1 eV, and the rest were 0.12 to 2.3 eV. So a high barrier or a small cross-section here doesn't show that the real capture is slow."}, "known_error": "A random sample, of 69 levels of 25 defects, was repeated in HSE06 in a cell about twice as large, at one k-point. In gaps over 2 eV the levels moved by 0.3% of the gap on average, the relaxation energies by 1.5% of their mean and the barriers by 5% of theirs. In narrower gaps those were 1.3%, 7% and 27%, the last mostly in a few cases. Cross-sections typically moved under twofold, but at worst by over 10⁵ (in Ge). By the later, fuller set of those repeats, about one in nine distances between the minima, and one in seven Huang–Rhys factors, moved by 10% or more. Searching 26 crossings in all coordinates changed their barriers by about 20% of their mean, and lowered 5 by over 0.1 eV. In a small cell, VASP's HSE06 repeated 172 sums of the two relaxation energies to 0.3% of their mean in the wider gaps, and to 0.5% in the narrower. In one more it ended in another electronic state, and was 55% higher. A barrier that rests on an extended curve is rough. Searching 61 defects again, with three times the random moves, found a lower state at 7 of their 183 stable charges (4%).", "definitions": "Q is the mass-weighted distance along the straight line from the higher charge's minimum (x = 0) to the lower's (x = 1). A charge's relaxation energy is its energy at the other's structure above its own minimum. Its phonon energy is from the cell's curvature along Q about that minimum, and its Huang–Rhys factor counts the phonons in its relaxation. A barrier on the curves is the least classical energy at which the two states meet, with the carrier at its band's edge. Tunnelling or a crossing off the line can make a real activation energy far lower, and a repulsive centre's field adds to it. Marcus's is (released − λ)²/4λ, for the mean relaxation energy λ, where the two are within twofold. A capture is inverted if it releases more than the final charge's relaxation energy. Light's energies are vertical ones, between the level and that band's edge. They're given where they lie in the gap and both charges keep the carrier on the defect, and don't show that it glows. A width is at half height, for a Gaussian. It takes one vibration along the line for all those in the cell, and so is narrower than they would give wherever soft and stiff ones both take part. A cross-section is for direct capture by many phonons alone, into one final structure, and is the coefficient over √(3kT/m), with the density-of-states mass. It leaves out capture through excited or hydrogen-like states, other vibrations, Auger capture and light, so a real one can be far larger. The carrier is taken to be in its band, though many oxides trap holes by themselves. A host's atom between the sites, with an empty site beside it, has sometimes just swung aside by about 1 Å, with its bonds whole. A small v is a vacancy.", "notes_with_values_in_HSE06_unless_they_name_another_method": ["Some of these results are doubtful; see the notes after them."], "band_gap_eV": {"HSE06": 7.82, "DD-r²SCAN": 10.58, "HISS": 8.97, "r²SCAN": 6.61}, "level_above_valence_band_eV": {"HSE06": 1.17, "DD-r²SCAN": 2.92, "HISS": 1.83, "r²SCAN": 0.36}, "distance_between_the_minima_u½Å": {"HSE06": 3.11, "DD-r²SCAN": 3.05, "HISS": 3.08, "r²SCAN": 2.97}, "longest_move_of_an_atom_Å": {"HSE06": 0.37, "DD-r²SCAN": 0.34, "HISS": 0.35, "r²SCAN": 0.37}, "part_of_each_relaxation_energy_from_ions_beyond_the_cell_eV": 0.33, "states": [{"charge": 1, "net_spin_μB": 2, "structure_in_HSE06": "One Ge lies on a 4-fold site of Si, with 3 O at 1.70 to 1.71 Å and 1 N at 1.91 Å. One N lies on a 2-fold site of O, with 1 Si at 1.81 Å and 1 Ge at 1.91 Å. Those two atoms are 1.91 Å apart.", "relaxation_energy_eV": {"HSE06": 1.4, "DD-r²SCAN": 1.63, "HISS": 1.59, "r²SCAN": 0.91}, "phonon_energy_meV": {"HSE06": 32, "DD-r²SCAN": 34, "HISS": 33, "r²SCAN": 30}, "Huang_Rhys_factor": {"HSE06": 36.0, "DD-r²SCAN": 41.0, "HISS": 40.0, "r²SCAN": 22.0}}, {"charge": 0, "net_spin_μB": 1, "structure_in_HSE06": "One Ge lies on a 4-fold site of Si, with 3 O at 1.73 Å and 1 N at 1.80 Å. One N lies on a 2-fold site of O, with 1 Si at 1.72 Å and 1 Ge at 1.80 Å. Those two atoms are 1.80 Å apart.", "relaxation_energy_eV": {"HSE06": 1.7, "DD-r²SCAN": 1.81, "HISS": 1.8, "r²SCAN": 1.53}, "phonon_energy_meV": {"HSE06": 35, "DD-r²SCAN": 37, "HISS": 37, "r²SCAN": 34}, "Huang_Rhys_factor": {"HSE06": 42.0, "DD-r²SCAN": 42.0, "HISS": 43.0, "r²SCAN": 38.0}}], "electron_capture": {"reaction": "Ge_Si–N_O(+1) + e⁻ → Ge_Si–N_O(0)", "centre": "attractive", "energy_released_eV": {"HSE06": 6.65, "DD-r²SCAN": 7.67, "HISS": 7.14, "r²SCAN": 6.25}, "barrier_rests_on_an_extended_curve_in": "HSE06, DD-r²SCAN, HISS and r²SCAN", "barrier_on_the_curves_eV": {"HSE06": "over 2.5", "DD-r²SCAN": "over 2.5", "HISS": "over 2.5", "r²SCAN": "over 2.5"}, "Marcus's_barrier_eV": {"HSE06": "over 2.5", "DD-r²SCAN": "over 2.5", "HISS": "over 2.5", "r²SCAN": "over 2.5"}, "emitted_light_eV": {"HSE06": 4.95, "DD-r²SCAN": 5.85, "HISS": 5.34, "r²SCAN": 4.72}, "its_width_at_0_K_eV": {"HSE06": 0.7, "DD-r²SCAN": 0.72, "HISS": 0.72, "r²SCAN": 0.69}, "absorbed_light_that_frees_the_carrier_eV": {"DD-r²SCAN": 9.3, "HISS": 8.73}, "doubts_on_the_cross_section": "In HSE06 the capture releases over three times its relaxation energy, where one vibration gives far too little, and other routes usually take over. An attractive centre often captures much faster through its hydrogen-like states.", "direct_multiphonon_cross_section_at_300_K_cm²": {"HSE06": "under 1e-24", "DD-r²SCAN": "under 1e-24", "HISS": "under 1e-24", "r²SCAN": "under 1e-24"}, "in_HSE06": {"coupling_eV_per_u½Å": 0.067, "coupling_taken_at": "Ge_Si–N_O(0)", "Sommerfeld_factor_at_300_K": 25.0}}, "hole_capture": {"reaction": "Ge_Si–N_O(0) + h⁺ → Ge_Si–N_O(+1)", "centre": "neutral", "energy_released_eV": {"HSE06": 1.17, "DD-r²SCAN": 2.92, "HISS": 1.83, "r²SCAN": 0.36}, "barrier_rests_on_an_extended_curve_in": "r²SCAN", "barrier_on_the_curves_eV": {"HSE06": 0.01, "HISS": 0.01}, "Marcus's_barrier_eV": {"HSE06": 0.02, "DD-r²SCAN": 0.21, "HISS": 0.0, "r²SCAN": 0.15}, "emitted_light_eV": {"DD-r²SCAN": 1.28, "HISS": 0.24}, "its_width_at_0_K_eV": {"DD-r²SCAN": 0.67}, "absorbed_light_that_frees_the_carrier_eV": {"HSE06": 2.87, "DD-r²SCAN": 4.73, "HISS": 3.63, "r²SCAN": 1.89}, "direct_multiphonon_cross_section_at_300_K_cm²": {"HSE06": 2e-15, "DD-r²SCAN": 4.8e-18, "HISS": 2.1e-15, "r²SCAN": 9.2e-18}, "its_range_among_the_hybrids_in_decades": 2.6, "in_HSE06": {"coupling_eV_per_u½Å": 0.0084, "coupling_taken_at": "Ge_Si–N_O(+1)", "Sommerfeld_factor_at_300_K": 1.0, "coefficient_at_300_K_cm³_per_s": 1.2e-08, "cross_section_cm²": {"150 K": 3.1e-15, "450 K": 1.5e-15}, "its_activation_energy_near_300_K_eV": -0.02}}, "agreement_between_methods": {"the_level_lies": {"in the gap's lower half": "HSE06, DD-r²SCAN, HISS and r²SCAN"}, "the_lower_barrier_on_the_curves_is": {"the hole's": "HSE06, DD-r²SCAN, HISS and r²SCAN"}, "the_electron's_capture_is": {"inverted": "HSE06, DD-r²SCAN, HISS and r²SCAN"}, "the_hole's_capture_is": {"not inverted": "HSE06 and r²SCAN", "inverted": "DD-r²SCAN and HISS"}, "range_of_λ_among_the_hybrids_as_percent_of_its_mean": 10}, "atoms_in_HSE06": {"orbital_that_takes_the_carrier": "By Löwdin's projections at x = 0.5 and one k-point, which can make like atoms differ, it has 79% on N1 (mostly p) and 7% on O4 (mostly p), and 0% on the half of the atoms that is furthest from the defect.", "bonds_and_near_distances_that_change_most_Å_from_+1_to_0": ["Ge1–N1 1.905 → 1.796", "Si1–N1 1.810 → 1.717", "O1–Ge1 1.698 → 1.733", "Si1–O6 1.577 → 1.611", "Si2–O2 1.638 → 1.608", "Si1–O5 1.582 → 1.611"], "columns": "atom | place at x = 0, in Å from the defect's middle | move to x = 1, in Å | moments at x = 0 and 1, in μB | Bader charges likewise", "nearest_atoms": ["Ge1 | 0.36 -0.77 0.44 | -0.05 0.21 -0.11 | 0.07 0.06 | 2.57 2.54", "N1 | -0.36 0.77 -0.44 | 0.15 0.29 0.18 | 1.62 0.78 | -0.76 -1.36", "O1 | -0.74 -1.17 1.67 | 0.03 0.05 -0.06 | 0.02 0.02 | -1.46 -1.49", "O2 | 1.90 -0.29 0.98 | 0.02 -0.09 -0.06 | 0.00 0.00 | -1.46 -1.50", "O3 | 0.30 -1.80 -0.92 | -0.01 0.05 -0.02 | 0.03 0.01 | -1.45 -1.50", "Si1 | -1.41 1.56 -1.68 | 0.13 -0.07 0.14 | 0.08 0.06 | 3.32 3.31", "O4 | -2.22 0.30 -2.19 | 0.04 -0.01 0.06 | 0.06 0.00 | -1.63 -1.68", "O5 | -0.34 2.11 -2.72 | 0.01 -0.05 0.01 | 0.03 0.03 | -1.66 -1.66", "O6 | -2.24 2.61 -0.85 | 0.01 0.00 -0.04 | 0.03 0.02 | -1.66 -1.66", "Si2 | 2.84 -0.89 2.18 | -0.02 -0.01 -0.03 | 0.00 0.00 | 3.35 3.35"]}, "curves_in_HSE06": {"columns": "x | Q in u½Å | the cell's energy in eV above its own minimum, of Ge_Si–N_O(+1) | of Ge_Si–N_O(0). Brackets mark a point that the curve leaves out, as one charge's electrons are changing their state there or before it, and a dash one that wasn't obtained.", "points": ["-1.49 | -4.64 | 2.593 | –", "-1.09 | -3.40 | 1.397 | –", "-0.72 | -2.23 | 0.601 | –", "-0.35 | -1.09 | 0.144 | (2.372)", "0.00 | 0.00 | 0.000 | 1.368", "0.25 | 0.78 | 0.072 | 0.779", "0.50 | 1.55 | 0.283 | 0.349", "0.75 | 2.33 | 0.623 | 0.088", "1.00 | 3.11 | 1.067 | 0.000", "1.32 | 4.09 | (1.589) | 0.142", "1.65 | 5.12 | – | 0.602", "1.99 | 6.17 | – | 1.403", "2.34 | 7.27 | – | 2.605"]}, "host_crystal": {"primitive_cell_Å": ["4.9192 0.0000 0.0000", "-2.4596 4.2602 0.0000", "0.0000 0.0000 5.4160"], "supercell_matrix": [[-2, 1, 0], [-2, -3, 0], [2, 1, 2]], "nearest_image_Å": 13, "means_over_directions_in_r²SCAN": {"optical_permittivity": 2.4, "static_permittivity": 4.5, "mean_longitudinal_optical_phonon_meV": 124}, "masses_of_one_band_and_valley_in_HSE06": {"electron": {"density_of_states": 0.49, "harmonic_mean": 0.49}, "hole": {"density_of_states": 4.2, "harmonic_mean": 3.0}}}, "notes_on_the_results": {"notes_with_values_in_HSE06_unless_they_name_another_method": ["In r²SCAN the relaxation energy of Ge_Si–N_O(+1) is from a calculated point that the curves leave out, where the carrier has partly spread. The extended curve passes above it, at 1.21 eV, since the spreading lowers that point and the extension can overshoot, so the hole's barrier is rough.", "A level that involves a strongly relaxed state can depend on the cell. "]}, "run_times": ["HSE06 relaxation and search for lower electronic states in our DFT code, 3 runs (144 atoms): 21 to 31 s each on one H100.", "HSE06 in our DFT code: both charges' relaxations, the points of both curves, and the searches for lower electronic states (144 atoms): 167 s on one H100.", "HSE06 relaxation of the perfect supercell, and band edges in the primitive cell, in our DFT code (144 atoms): 15 s on one H200.", "HSE06 electron–phonon couplings with the band edges in our DFT code (144 atoms): 134 s on one H100.", "DD-r²SCAN in our DFT code: both charges' relaxations, the points of both curves, and the searches for lower electronic states (144 atoms): 258 s on one H100.", "DD-r²SCAN relaxation of the perfect supercell, and band edges in the primitive cell, in our DFT code (144 atoms): 14 s on one H200.", "HISS in our DFT code: both charges' relaxations, the points of both curves, and the searches for lower electronic states (144 atoms): 219 s on one H100.", "HISS relaxation of the perfect supercell, and band edges in the primitive cell, in our DFT code (144 atoms): 24 s on one H200.", "r²SCAN in our DFT code: both charges' relaxations, the points of both curves, and the searches for lower electronic states (144 atoms): 757 s on 32 vCPUs (AMD EPYC 9755).", "r²SCAN relaxation of the perfect supercell, and band edges in the primitive cell, in our DFT code (144 atoms): 10 s on 32 vCPUs (AMD EPYC)."]}